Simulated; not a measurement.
{"formula": "CdBr2", "space_group": "R-3m", "property": "spin–orbit splittings at the band edges", "method": {"name": "r²SCAN with spin–orbit coupling", "program": "dft", "known_error": "In our tests on 11 semiconductors with no atom heavier than tellurium, r²SCAN's split-off energies were typically 5% under the measured ones (in Carrier and Wei, arXiv:cond-mat/0403409), while its gaps are usually too narrow, and its spin splittings have had only one test against measurement (Sakano et al., arXiv:1205.3005)."}, "notes": ["The bands, and so the gap, were made self-consistent with spin–orbit coupling, with no atom moved.", "The crystal has an inversion, which with time reversal keeps every level twofold, so no band's spins are split.", "Coordinates of k are in the reciprocal axes of the conventional cell.", "The remaining notes are on the crystal's structure and ground state.", "The gap of a halide in r²SCAN+rVV10 is typically 25 to 35% too narrow, by our tests."], "values": {"r²SCAN_gap_without_the_coupling_eV": 3.45, "r²SCAN_gap_with_the_coupling_eV": 3.35, "valence_top_at": "zone-boundary point k = (0, 0, 1.5)", "conduction_bottom_at": "Γ", "valence_spin_splitting_meV": 0, "valence_spin_splitting_coefficient_α_eV_Å": 0, "conduction_spin_splitting_meV": 0, "conduction_spin_splitting_coefficient_α_eV_Å": 0}, "measured": ["Measured: band gap 4.5 eV.", "Measured: band gap 4.47 eV."], "structure": {"cell": {"a": 3.981, "c": 18.869}, "sites": [["Cd", "3a", 0, 0, 0], ["Br", "6c", 0, 0, 0.2503]], "relaxed_in": "r²SCAN+rVV10", "starting_structure": "a calculated one from the Materials Project"}, "ground_state": {"method": "r²SCAN+rVV10", "program": "dft", "energy_above_hull_meV_per_atom": 0, "magnetic_order": "none"}, "notes_on_the_results": {"notes": ["Without the coupling, neither edge is a threefold level that lies clear of the other bands, so no split-off energy is given."]}, "run_times": {"this_property": ["r²SCAN single point, 2 runs (3 atoms): 5 s (108 k-points) and 6 s (500 k-points) on 4 vCPUs (AMD EPYC).", "r²SCAN single point with band energies, 3 runs (3 atoms, 108 k-points): from 4 s (bands at 35 k-points) to 6 s (bands at 89 k-points) on 4 vCPUs (AMD EPYC), summing to 15 s.", "r²SCAN+SOC single point with band energies (3 atoms, 108 k-points, with a search for the band edges over many further k-points): 8 s on 4 vCPUs (AMD EPYC).", "Together these used 2.3 vCPU-minutes."]}}